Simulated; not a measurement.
{"formula": "FrAuPo2", "space_group": "P4/mbm", "property": "spin–orbit splittings at the band edges", "method": {"name": "r²SCAN with spin–orbit coupling", "program": "dft", "known_error": "In our tests on 11 semiconductors with no atom heavier than tellurium, r²SCAN's split-off energies were typically 5% under the measured ones (in Carrier and Wei, arXiv:cond-mat/0403409), while its gaps are usually too narrow, and its spin splittings have had only one test against measurement (Sakano et al., arXiv:1205.3005)."}, "notes": ["The bands, and so the gap, were made self-consistent with spin–orbit coupling, with no atom moved.", "The crystal has an inversion, which with time reversal keeps every level twofold, so no band's spins are split.", "Coordinates of k are in the reciprocal axes of the conventional cell.", "The remaining notes are on the crystal's structure and ground state.", "Nearly all the compounds of Fr and Po from which the hull is built are copies of like elements' compounds, so a missing competing phase is likelier than usual.", "The ground state's two gaps alone don't show whether spin–orbit coupling has inverted the bands.", "Without spin–orbit coupling, the gap in r²SCAN+rVV10 of a compound of Pb, Bi or Po can be far wider than the real one, as it is in PbTe and Bi₂Te₃.", "With spin–orbit coupling a gap in r²SCAN+rVV10 is usually too narrow, unless the bands are inverted, so it needn't be nearer the real one than the gap without."], "caution": "Some of these results are doubtful; see the notes after them.", "values": {"r²SCAN_gap_without_the_coupling_eV": 0.8, "r²SCAN_gap_with_the_coupling_eV": 0.12, "valence_top_at": "Γ", "conduction_bottom_at": "near k = (0.26, 0.26, 0.24)", "valence_spin_splitting_meV": 0, "valence_spin_splitting_coefficient_α_eV_Å": 0, "conduction_spin_splitting_meV": 0, "conduction_spin_splitting_coefficient_α_eV_Å": 0}, "structure": {"cell": {"a": 8.892, "c": 4.172}, "sites": [["Fr", "2a", 0, 0, 0], ["Au", "2d", 0, 0.5, 0], ["Po", "4h", 0.1442, 0.6442, 0.5]], "relaxed_in": "r²SCAN+rVV10", "starting_structure": "a guess, made by putting other elements into another crystal's structure, with its cell estimated from like compounds, by learned potentials and a fit to DFT's volumes"}, "ground_state": {"method": "r²SCAN+rVV10", "program": "dft", "energy_above_hull_meV_per_atom": 49, "magnetic_order": "none"}, "notes_on_the_results": {"notes": ["In so narrow a gap the coupling may have inverted the bands, which this calculation doesn't check.", "Without the coupling, the valence edge at Γ has three levels within 200 meV. With it, the second pair of levels there lies 267 meV lower than the first, and the third 1.08 eV lower. The closest fit to one threefold level has a split-off energy of 928 meV. That doesn't count as a value, since without the coupling another level lies 435 meV lower, and the coupling here may be strong enough to mingle the two.", "Without the coupling, the conduction edge isn't a threefold level that lies clear of the other bands, so it gets no split-off energy."]}, "run_times": {"this_property": ["r²SCAN single point, 2 runs (8 atoms): 11 s (32 k-points) and 32 s (108 k-points) on 4 vCPUs (Intel Xeon).", "r²SCAN single point with band energies, 2 runs (8 atoms, 72 k-points): 37 s (bands at 20 k-points) and 53 s (bands at 67 k-points) on 4 vCPUs (Intel Xeon).", "r²SCAN+SOC single point with band energies (8 atoms, 63 k-points, with a search for the band edges over many further k-points): 11 min on 16 vCPUs (Intel Xeon).", "Together these used 3.2 vCPU-hours."]}}